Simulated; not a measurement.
{"formula": "Y3Ni2RhIn3", "space_group": "P-62m", "property": "electric field gradients and quadrupole couplings", "method": {"name": "r²SCAN", "program": "our DFT code", "known_error": "In our tests on 74 crystals, 83 quadrupole couplings of various elements lay typically 10% from the measured ones, and within 25% four times in five, though small ones can be far off."}, "notes": ["The gradients are for atoms at rest. Vzz is the tensor's principal value of largest size. A coupling is the size of eQVzz/h, for the isotope's tabulated quadrupole moment Q (Stone, IAEA, INDC(NDS)-0833, 2021).", "Spin–orbit coupling is left out, which can move the gradients at and beside In. In our tests it moved some heavy elements' by next to nothing, and Bi's in Bi₂Se₃ by over half.", "The gradient at Ni is less sure than the known error says. In our repeats of gradients over 0.3 × 10²¹ V/m² that passed our other checks, our DFT code's and VASP's sizes differed by over a quarter at 17 of 48 sites of Ni and 12 of 44 of Ir, against 4% of all others."], "caution": "Some of these results are doubtful; see the notes after them.", "structure": {"cell": {"a": 7.442, "c": 3.853}, "sites": [["Y", "3f", 0.4066, 0, 0], ["Ni", "2d", "1/3", "2/3", 0.5], ["Rh", "1a", 0, 0, 0], ["In", "3g", 0.7378, 0, 0.5]], "relaxed_in": "r²SCAN", "starting_structure": "a calculated one from the Open Quantum Materials Database"}, "values": {"sites": {"Y": {"Vzz_1e21_V_per_m2": 0.21, "asymmetry": 0.92}, "Ni": {"Vzz_1e21_V_per_m2": 6.35, "asymmetry": 0.0, "isotope": "61Ni", "quadrupole_coupling_size_MHz": 24.9, "highest_NQR_line_MHz": 12.4}, "Rh": {"Vzz_1e21_V_per_m2": 4.9, "asymmetry": 0.0}, "In": {"Vzz_1e21_V_per_m2": 2.18, "asymmetry": 0.41, "Vzz_axis": "along c", "isotope": "115In", "quadrupole_coupling_size_MHz": 40.6, "highest_NQR_line_MHz": 6.68}}}, "ground_state": {"method": "r²SCAN", "program": "our DFT code", "energy_above_hull_meV_per_atom": 36, "magnetic_order": "none"}, "notes_on_the_results": {"notes": ["By Löwdin's projections, In's p orbital along the axis of Vzz holds 0.78 electrons, and the two across it 0.82 each on average. These counts move charge from anions to cations, so they compare only between sites with like neighbours, and to about 0.03 electron. In our tests an imbalance of under 0.2 electron followed the gradient poorly.", "At Y, Ni and Rh, a coarser mesh of k-points may change the gradient by up to a quarter, or by 0.04 × 10²¹ V/m² where it is small.", "Where the asymmetry is near 1, Vzz's sign and axis say little."]}, "run_times": {"this_property": ["Our DFT code, r²SCAN single point with electric field gradients (9 atoms, 2,541 k-points): 21 s on 16 vCPUs (AMD EPYC).", "Our DFT code, r²SCAN single point with electric field gradients (9 atoms, 1,377 k-points): 60 s on 4 vCPUs (AMD EPYC).", "Our DFT code, r²SCAN single point (9 atoms, 637 k-points): 51 s on 4 vCPUs (AMD EPYC).", "Together these used 13 vCPU-minutes."]}}